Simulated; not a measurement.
{"material": "amorphous SiO₂/largely crystalline HfO₂ with an oxide layer of 75% Pm and 25% Ce", "family": "dipole layers between amorphous silica and largely crystalline hafnia", "design": {"dopant": "Ce", "codopant": "Pm", "share": 75}, "added_cations_1e14_per_cm2": {"Ce": 1.81, "Pm": 5.44}, "method": "Learned potentials made this structure. NEP89 quenched the two films, and PET-MAD relaxed them, and then, with every mass set to 25 u, melted the middle of the stack at 5000 K, held it at 3200 K for 4.5 ps, cooled it to 1400 K in 9 ps and then to 100 K, and relaxed it. r²SCAN in our DFT code at 500 eV (PAW, Γ point, dipole correction) then relaxed it for up to 12 steps, towards 0.12 eV/Å. Atoms tagged 0 stayed where the potentials put them, and those tagged 2 moved as one body. The undoped stacks' and crystalline oxides' values were calculated beforehand in our DFT code, with the same PAW files. A threshold shift is the vacuum step of a blank, which is the same stack with a layer of HfO₂, less this stack's. The learned potential is poor for open 4f shells, so it melted La in place of Pm, and only the DFT relaxation tells the two apart. There Pm is trivalent, with its 4f electrons held in the core, so their levels are left out of the gap.", "check_against_measurements": "This method missed its check: for six elements, differences between mean shifts were 0.32 V off, where 0.25 was allowed and predicting no change gives 0.44. That supports a large change's direction, and not its size. The other quantities are unchecked. No measured shift was compared for Ce. No measured shift was compared for Pm.", "limits": "There is no silicon channel, gate metal or fixed charge, and the layer was put at the interface by hand. The potentials have no explicit long-range electrostatics. PET-MAD's energies favour large dipoles more than r²SCAN's do, so it probably exaggerates differences between layers. The slab's free faces can set its gap. The melt's height is fixed by an assumed volume for each oxide, which the added thickness mostly repeats.", "note": "This is one small glass. Its step scatters from glass to glass by 0.6 to 1.2 V, depending on the layer, so only the mean of many is a prediction. A state's shares are as our DFT code divides it among the atoms, and another division would give other shares.", "caution": "Some of these results are doubtful; see the notes after them.", "zero_of_the_shifts": "The blank only adds HfO₂ to HfO₂, which should shift nothing, yet its vacuum step lies 0.26 ± 0.05 V from that of the stack with no layer, for an unknown cause. So the zero of these shifts is unsure by about that much, and those from the blank were mostly more negative than the measured ones.", "threshold_shift_of_all_cells_V": {"mean": -0.546, "standard_error": 0.064, "cells": 127, "mean_from_the_stack_with_no_layer": -0.279}, "r2SCAN": {"vacuum_step_hafnia_less_silica_eV": -2.05, "slab_gap_eV": 1.426, "highest_filled_state_shares": {"Si": 0.01, "O": 0.81, "Hf": 0.0, "Pm": 0.02, "Ce": 0.16}, "lowest_empty_state_shares": {"Si": 0.0, "O": 0.04, "Hf": 0.0, "Pm": 0.0, "Ce": 0.95}, "threshold_shift_V": 0.542, "largest_force_left_eV_per_angstrom": 0.088, "dopants": {"Ce": {"effective_coordination_number": 4.79, "oxygen_bond_angstrom": 2.232, "share_of_its_oxygens_on_Si": 0.25, "share_of_its_oxygens_on_Hf": 0.67}, "Pm": {"effective_coordination_number": 5.77, "oxygen_bond_angstrom": 2.37, "share_of_its_oxygens_on_Si": 0.53, "share_of_its_oxygens_on_Hf": 0.62}}, "Si_O_Si_bridges": 39, "oxygens_on_one_Si": 18, "O_O_bonds": 0}, "structure_from_the_learned_potentials": {"cell_angstrom": [10.5, 10.5, 30.0], "elements": "Si O O O O O O Si O Si O O Si O Si Si O O O O O O O Si O Si Si Si O Si O O Si O Si O O O Si Si O O O O O O Si Si O O O O O O Si Si O O O O O Si Si O O O O Si O Si O Si O Hf Hf O Hf Hf Hf O O Hf Hf O O Hf Hf O Hf O O O O O O O Hf O Hf Hf O O O Hf O O O O O O Hf O O Hf O O O Hf O O O Hf O O O Hf O Hf O O O O O O O Hf Hf O Hf Hf O O O O O Pm O O Pm Pm O O Ce O Pm Ce O O O O Pm O Pm O O", "tags": "000101010101000101100110101010011100000101101001111000110010110010111110122221212221221211212122211112212211221111111222222112211121212112212111111111111111111111111", "positions_angstrom": [[4.192, 7.309, 6.485], [10.113, 2.678, 7.161], [5.676, 0.878, 5.363], [2.918, 8.603, 14.208], [7.445, 2.252, 6.868], [4.787, 7.098, 12.586], [2.158, 2.069, 6.639], [5.68, 9.788, 11.34], [2.629, 6.923, 6.257], [8.35, 9.836, 12.766], [1.363, 6.406, 8.585], [2.504, 6.444, 11.174], [7.486, 5.762, 8.819], [6.693, 7.176, 8.706], [5.198, 10.013, 6.182], [8.116, 0.327, 9.974], [8.448, 8.192, 6.618], [7.697, 5.134, 10.252], [6.853, 9.286, 12.457], [10.499, 6.681, 6.218], [5.989, 3.708, 5.495], [3.668, 2.721, 10.685], [0.381, 7.718, 10.686], [3.377, 1.341, 7.435], [9.256, 8.602, 13.339], [1.363, 6.176, 6.958], [2.138, 1.926, 16.824], [5.959, 2.256, 6.245], [4.381, 10.289, 12.084], [1.162, 3.162, 7.321], [6.44, 9.789, 7.203], [9.026, 3.144, 11.362], [1.125, 6.415, 10.192], [10.126, 8.873, 15.92], [8.837, 1.728, 7.465], [5.156, 6.067, 6.125], [8.263, 9.516, 9.021], [6.666, 4.734, 7.865], [5.213, 7.354, 9.323], [0.111, 3.666, 11.38], [4.788, 8.552, 5.579], [6.118, 4.201, 14.896], [4.799, 6.02, 10.129], [4.737, 2.256, 7.345], [6.57, 0.412, 10.484], [1.644, 3.34, 8.876], [6.424, 5.077, 6.271], [6.357, 0.415, 17.223], [0.705, 7.141, 14.149], [4.205, 4.638, 12.319], [8.992, 0.022, 11.365], [8.926, 6.031, 8.136], [8.643, 1.626, 9.073], [3.774, 10.405, 6.851], [4.714, 3.131, 11.872], [7.64, 4.109, 11.504], [4.245, 7.67, 8.082], [7.83, 5.786, 5.77], [5.272, 8.637, 10.28], [1.404, 4.589, 6.634], [0.375, 3.674, 12.972], [9.821, 7.806, 14.729], [8.938, 6.659, 6.625], [8.978, 0.225, 6.853], [8.816, 6.615, 15.118], [2.813, 1.052, 8.932], [0.37, 5.011, 10.588], [2.324, 2.293, 9.917], [1.017, 2.298, 10.965], [4.069, 6.106, 11.598], [2.698, 2.191, 15.332], [8.029, 9.513, 7.411], [5.432, 10.443, 18.568], [9.513, 1.562, 24.21], [4.265, 9.396, 23.11], [0.766, 7.957, 24.634], [6.014, 1.56, 24.211], [0.526, 3.29, 19.192], [9.513, 6.812, 24.209], [4.326, 9.545, 20.937], [2.515, 8.279, 22.817], [7.763, 9.398, 23.113], [2.515, 6.808, 24.207], [3.976, 1.585, 20.495], [0.761, 5.516, 24.576], [0.764, 4.145, 23.108], [9.486, 5.92, 20.285], [7.759, 5.518, 24.583], [4.31, 3.193, 19.305], [0.739, 9.674, 21.078], [7.765, 2.711, 24.637], [1.13, 6.509, 16.742], [6.014, 3.031, 22.821], [3.757, 6.957, 19.794], [7.765, 7.96, 24.637], [4.264, 7.957, 24.635], [7.763, 4.148, 23.111], [1.043, 1.586, 20.189], [8.001, 8.556, 18.944], [5.798, 0.469, 20.538], [7.734, 10.062, 20.613], [2.514, 3.028, 22.816], [4.262, 2.708, 24.635], [2.479, 0.2, 20.544], [7.759, 0.269, 24.585], [9.502, 0.309, 22.626], [10.007, 2.353, 15.078], [3.457, 2.214, 17.769], [0.767, 2.707, 24.634], [2.51, 0.304, 22.625], [2.423, 5.657, 20.523], [9.287, 7.154, 18.448], [8.048, 7.286, 20.635], [10.21, 1.678, 13.289], [2.458, 9.494, 19.016], [7.559, 9.791, 17.275], [9.755, 9.781, 18.817], [0.765, 9.395, 23.109], [9.513, 8.283, 22.822], [6.009, 0.308, 22.625], [0.761, 0.266, 24.578], [4.264, 4.146, 23.108], [2.511, 5.554, 22.624], [6.132, 7.831, 18.735], [4.536, 6.211, 15.35], [6.014, 6.809, 24.21], [6.008, 5.557, 22.623], [7.63, 3.301, 18.966], [0.609, 4.432, 20.95], [4.214, 4.448, 20.984], [4.265, 0.266, 24.581], [9.431, 4.508, 18.729], [6.015, 8.282, 22.822], [5.872, 4.34, 18.607], [9.502, 5.558, 22.624], [4.216, 8.557, 18.64], [9.739, 0.404, 20.461], [9.514, 3.033, 22.822], [2.514, 1.559, 24.208], [2.713, 7.01, 15.359], [4.264, 5.515, 24.58], [3.242, 8.039, 17.052], [7.874, 4.471, 20.774], [2.302, 5.011, 14.846], [4.512, 2.341, 13.242], [5.992, 6.087, 20.347], [5.453, 0.359, 15.925], [2.462, 4.206, 19.152], [3.795, 0.283, 14.303], [6.561, 6.397, 14.093], [1.106, 0.38, 13.324], [6.267, 3.222, 11.37], [4.21, 3.976, 14.999], [8.564, 0.54, 13.817], [9.547, 0.604, 16.564], [0.814, 8.107, 17.979], [7.754, 4.953, 12.828], [1.376, 0.515, 16.935], [6.327, 2.29, 20.083], [0.961, 3.044, 17.242], [1.458, 8.728, 12.421], [7.172, 1.832, 17.498], [0.095, 4.707, 15.245], [0.861, 6.826, 20.0], [9.258, 2.016, 19.318]]}, "structure_after_r2SCAN": {"cell_angstrom": [10.5, 10.5, 30.0], "elements": "Si O O O O O O Si O Si O O Si O Si Si O O O O O O O Si O Si Si Si O Si O O Si O Si O O O Si Si O O O O O O Si Si O O O O O O Si Si O O O O O Si Si O O O O Si O Si O Si O Hf Hf O Hf Hf Hf O O Hf Hf O O Hf Hf O Hf O O O O O O O Hf O Hf Hf O O O Hf O O O O O O Hf O O Hf O O O Hf O O O Hf O O O Hf O Hf O O O O O O O Hf Hf O Hf Hf O O O O O Pm O O Pm Pm O O Ce O Pm Ce O O O O Pm O Pm O O", "tags": "000101010101000101100110101010011100000101101001111000110010110010111110122221212221221211212122211112212211221111111222222112211121212112212111111111111111111111111", "positions_angstrom": [[4.192, 7.309, 6.485], [10.113, 2.678, 7.161], [5.676, 0.878, 5.363], [2.633, 8.62, 13.979], [7.445, 2.252, 6.868], [4.828, 7.116, 12.581], [2.158, 2.069, 6.639], [5.526, 9.889, 11.239], [2.629, 6.923, 6.257], [8.129, 9.895, 12.714], [1.363, 6.406, 8.585], [2.442, 6.593, 11.199], [7.486, 5.762, 8.819], [6.693, 7.176, 8.706], [5.198, 10.013, 6.182], [8.033, 0.349, 9.93], [8.448, 8.192, 6.618], [7.663, 5.135, 10.269], [6.64, 9.412, 12.401], [10.499, 6.681, 6.218], [5.989, 3.708, 5.495], [3.636, 2.785, 10.656], [0.235, 7.714, 10.59], [3.377, 1.341, 7.435], [9.019, 8.609, 13.183], [1.363, 6.176, 6.958], [1.531, 2.096, 16.576], [5.959, 2.256, 6.245], [4.221, 10.455, 11.919], [1.162, 3.162, 7.321], [6.44, 9.789, 7.203], [8.977, 3.159, 11.384], [1.093, 6.456, 10.177], [9.658, 9.004, 15.739], [8.837, 1.728, 7.465], [5.156, 6.067, 6.125], [8.263, 9.516, 9.021], [6.666, 4.734, 7.865], [5.213, 7.354, 9.323], [0.087, 3.681, 11.348], [4.788, 8.552, 5.579], [5.81, 4.21, 14.967], [4.741, 6.046, 10.137], [4.737, 2.256, 7.345], [6.47, 0.456, 10.357], [1.644, 3.34, 8.876], [6.424, 5.077, 6.271], [5.775, 0.612, 16.94], [0.36, 7.18, 14.076], [4.069, 4.713, 12.316], [8.846, 0.116, 11.379], [8.926, 6.031, 8.136], [8.643, 1.626, 9.073], [3.774, 10.405, 6.851], [4.605, 3.208, 11.896], [7.574, 4.143, 11.548], [4.245, 7.67, 8.082], [7.83, 5.786, 5.77], [5.2, 8.665, 10.245], [1.404, 4.589, 6.634], [0.322, 3.69, 12.943], [9.46, 7.84, 14.622], [8.938, 6.659, 6.625], [8.978, 0.225, 6.853], [8.468, 6.657, 15.029], [2.813, 1.052, 8.932], [0.378, 5.03, 10.586], [2.309, 2.294, 9.909], [0.977, 2.306, 10.937], [4.01, 6.195, 11.6], [2.168, 2.2, 15.098], [8.029, 9.513, 7.411], [4.898, 10.661, 18.324], [8.869, 1.889, 23.917], [3.621, 9.722, 22.816], [0.122, 8.283, 24.34], [5.37, 1.887, 23.917], [-0.092, 3.569, 18.879], [8.869, 7.138, 23.916], [3.705, 9.842, 20.652], [1.871, 8.605, 22.523], [7.119, 9.725, 22.819], [1.871, 7.135, 23.913], [3.372, 1.865, 20.259], [0.117, 5.842, 24.282], [0.12, 4.471, 22.814], [8.843, 6.187, 19.985], [7.115, 5.845, 24.289], [3.681, 3.458, 19.058], [0.113, 9.975, 20.785], [7.121, 3.037, 24.343], [0.676, 6.711, 16.62], [5.37, 3.357, 22.528], [3.187, 7.22, 19.619], [7.121, 8.286, 24.344], [3.62, 8.283, 24.342], [7.119, 4.475, 22.817], [0.424, 1.862, 19.855], [7.367, 8.799, 18.712], [5.19, 0.769, 20.265], [7.113, 10.31, 20.385], [1.87, 3.355, 22.522], [3.618, 3.034, 24.342], [1.846, 0.494, 20.242], [7.115, 0.596, 24.292], [8.858, 0.636, 22.332], [9.578, 2.486, 14.915], [2.848, 2.428, 17.54], [0.123, 3.033, 24.341], [1.866, 0.631, 22.331], [1.804, 5.936, 20.243], [8.671, 7.426, 18.226], [7.371, 7.515, 20.379], [9.974, 1.745, 13.187], [1.872, 9.747, 18.754], [6.947, 9.956, 16.944], [9.095, 10.063, 18.525], [0.121, 9.721, 22.815], [8.869, 8.61, 22.528], [5.365, 0.634, 22.332], [0.117, 0.592, 24.284], [3.62, 4.472, 22.814], [1.867, 5.881, 22.33], [5.53, 8.003, 18.478], [4.209, 6.271, 15.287], [5.37, 7.135, 23.916], [5.364, 5.884, 22.33], [7.012, 3.565, 18.62], [-0.032, 4.702, 20.651], [3.608, 4.73, 20.711], [3.621, 0.592, 24.287], [8.804, 4.77, 18.406], [5.371, 8.608, 22.528], [5.226, 4.61, 18.318], [8.858, 5.885, 22.331], [3.663, 8.814, 18.474], [9.107, 0.687, 20.15], [8.87, 3.359, 22.528], [1.87, 1.886, 23.914], [2.41, 7.1, 15.24], [3.62, 5.841, 24.286], [2.759, 8.253, 16.872], [7.225, 4.755, 20.448], [1.972, 5.098, 14.842], [4.272, 2.42, 13.243], [5.381, 6.278, 20.034], [4.805, 0.586, 15.695], [1.855, 4.477, 18.891], [3.322, 0.398, 13.988], [6.288, 6.26, 14.149], [0.844, 0.384, 13.202], [6.184, 3.268, 11.459], [3.863, 3.98, 15.011], [8.351, 0.533, 13.832], [8.923, 0.709, 16.261], [0.267, 8.357, 17.734], [7.695, 4.954, 12.893], [0.656, 0.769, 16.827], [5.72, 2.568, 19.77], [0.457, 3.344, 16.952], [0.997, 8.707, 12.416], [6.624, 2.008, 17.214], [-0.22, 4.778, 15.03], [0.242, 7.099, 19.749], [8.623, 2.329, 19.091]]}, "notes_on_the_results": {"known_limit": "Where our DFT code holds a lanthanide's 4f shell in the core, it uses pslibrary's PAW files with an added f projector. That projector was set by agreement with VASP, so a repeat in VASP isn't wholly independent. "}, "run_times": ["melt and quench of 2 cells with the learned potential PET-MAD, 64 runs (165 atoms): 2,588 to 6,067 s each on 4 vCPUs (AMD EPYC, Intel Xeon).", "r²SCAN relaxation in our DFT code, 128 runs (165 atoms): 529 to 2,604 s each on 16 vCPUs (AMD EPYC, Intel Xeon).", "HSE06 single point in our DFT code, 4 runs (165 atoms): 817 to 1,322 s each on 16 vCPUs (AMD EPYC, Intel Xeon)."]}